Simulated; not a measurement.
{"formula": "Sc2(CN2)3", "space_group": "R-3c", "property": "point defect", "of": {"defect": "interstitial Sc"}, "method": {"name": "HSE06 supercell at one k-point, with the atoms held where r²SCAN left them after a search in PBEsol, and corrected for its size", "program": "VASP 6.6.1, with our DFT code for the band gap and the permittivities, and pydefect 0.10.1 for the correction"}, "notes": ["Charges from +3 to −3 were calculated, in a supercell of 66 atoms whose images lie 10.2 Å apart. There, at one mean-value k-point, away from Γ, VASP relaxed 17 defect structures with PBEsol, and then, with r²SCAN, the best at each charge that the defect held. A relaxation stops, often at its first step in the second functional, once it is predicted to gain under 4 meV more in the first or 8 meV in the second, and that gain is counted. One that runs out of steps may have up to 50 meV left. The size correction (after Kumagai and Oba) uses a static permittivity of 7.6 to 18.4 by axis.", "Where Sc has a partly filled d or f shell, its levels are less sure, since its structures and spins come from semilocal functionals, and a hybrid too can misplace such a shell.", "Each charge's spin was chosen at a k-point that splits degenerate levels, and in PBEsol unless another came close there, so a higher one may be the true one. Only its likeliest places were calculated, so a lower one may have been missed. Only the nearest neighbours are listed, so longer bonds may be left out.", "The remaining notes are on the crystal's structure and ground state.", "The gap in r²SCAN is typically 20 to 30% too narrow, by our tests."], "caution": "Some of these results are doubtful; see the notes after them.", "structure": {"cell": {"a": 5.958, "c": 28.96}, "sites": [["Sc", "12c", 0, 0, 0.1649], ["C", "18e", 0.3026, 0, 0.25], ["N", "36f", 0.0011, 0.4021, 0.957]], "relaxed_in": "r²SCAN", "starting_structure": "a calculated one from the Materials Project"}, "values": {"host_band_gap_eV": 4.67, "stable_charges": [3, 2, 1, -1, -3], "transition_levels": [{"charges": "+3/+2", "above_valence_band_eV": 2.85, "below_conduction_band_eV": 1.81}, {"charges": "+2/+1", "above_valence_band_eV": 2.93, "below_conduction_band_eV": 1.74}, {"charges": "+1/-1", "above_valence_band_eV": 3.91, "below_conduction_band_eV": 0.76}, {"charges": "-1/-3", "above_valence_band_eV": 3.96, "below_conduction_band_eV": 0.7}]}, "ground_state": {"method": "r²SCAN", "program": "our DFT code", "energy_above_hull_meV_per_atom": 0, "magnetic_order": "none"}, "notes_on_the_results": {"notes": ["VASP then ran HSE06 on seven of the defect's structures and on the perfect cell, with the atoms held. Those are the states that were stable in r²SCAN or might become so, with any other spin that lay lowest in PBEsol but that neither of the two could hold, and the hybrid hasn't tested any other charge. The valence-band top is the perfect cell's highest level, moved by r²SCAN's step from its k-point to the true top, and the gap of 4.7 eV is HSE06's by our DFT code.", "As the Fermi level rises through the gap, the defect's charge goes from +3 to +2, then +1, then −1, then −3. (+3/+2) lies 2.85 eV above the valence-band top and 1.81 eV below the conduction-band bottom. (+2/+1) lies 2.93 eV above the valence-band top and 1.74 eV below the conduction-band bottom. (+1/−1) lies 3.91 eV above the valence-band top and 0.76 eV below the conduction-band bottom. It takes more than one electron at once (negative U), and there the charge 0 lies 0.16 eV higher. (−1/−3) lies 3.96 eV above the valence-band top and 0.70 eV below the conduction-band bottom. It takes more than one electron at once (negative U), and there the charge −2 lies 0.40 eV higher.", "Counting from the valence-band top, the study from r²SCAN's energies, in the same gap, has (+3/+2) at 2.71 eV; (+2/+1) at 2.81 eV; (+1/−1) at 3.74 eV; (−1/−3) at 3.89 eV.", "At a charge of +3, it has 6 N at 2.26 Å. At a charge of +2, with one unpaired electron and 67% of the atoms' spin on one Sc, it has 6 N at 2.34 Å. At a charge of +1, it has 6 N at 2.20 to 2.58 Å and 1 C at 2.26 Å. At a charge of −1, it has 2 C at 2.21 to 2.26 Å and 4 N at 2.29 to 2.49 Å. At a charge of −3, it has 3 C at 2.25 Å, 3 N at 2.26 Å and 1 Sc at 2.95 Å, and one Sc atom has moved 0.9 Å towards it.", "The charge +2 is stable by only 0.04 eV, which is within this method's error, so it may not be stable at all. HSE06 often makes so wide a gap too narrow, by a few tenths of an eV or, in the widest, by over 2 eV, so levels may lie further from one edge or both than is given, and one just inside the true gap may be missed."], "on_the_method": {"known_error": "This sort of defect wasn't checked systematically, but donors' levels deeper than 0.1 eV were 0.3 eV from measured ones on average, and anion vacancies' 0.5 eV."}}, "run_times": {"this_property": ["Our DFT code, r²SCAN single point (22 atoms, 32 k-points): 6 s on 4 vCPUs (AMD EPYC 9R45).", "Our DFT code, HSE06 single point with band energies (22 atoms, 25 k-points, bands at 6 k-points): 93 s on 16 vCPUs (AMD EPYC).", "Our DFT code, r²SCAN single point with band energies (22 atoms, 64 k-points, bands at 4 k-points): 9 s on 4 vCPUs (AMD EPYC).", "Our DFT code, r²SCAN DFPT Γ-point phonons, permittivity and Born charges with their ground state (22 atoms, 32 k-points, further k-points of its own for the field's response): 82 s on 4 vCPUs (Intel Xeon 6975P-C).", "pydefect, finite-size charge corrections, 27 runs: 2 to 4 s each on 4 vCPUs (AMD EPYC), summing to 74 s.", "Its runs, timed or not, include those on the perfect crystal, and the semilocal search for the defect's structures."]}}